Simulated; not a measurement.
{"title": "HCl breaking the Ge–Si dimer bond of (*Si)₂(*SiCl)GeCl, on Si(100)-(2×1), with one Cl on each dimer atom", "sort": "cleavage of a dimer bond", "process": "chemical etching, by neutral molecules or atoms in a vacuum, with no ions, light or solvent", "equation": "(*Si)₂(*SiCl)GeCl + HCl(g) → (*Si)₂GeCl₂ + *SiHCl", "notation": "A star marks an atom that is bound to the rest of the solid, a dot a dangling bond, and (g) one molecule or atom in the gas.", "surface": "Si(100)-(2×1), with one Cl on each dimer atom. Ge took the place of the reacting Si atom.", "molecules": ["HCl, hydrogen chloride"], "series": [{"series": "A molecule breaks one of a surface atom's bonds (the proton's relay: none; the surface: Si(100)-(2×1), with one Cl on each dimer atom; the site: 1; the bond: to *SiCl (a dimer bond); the atom's end groups: Cl; the atom's bonds to the solid: 3; the reacting element: Ge)", "what_changes": "the etchant", "here": "HCl"}, {"series": "A molecule breaks one of a surface atom's bonds (the etchant: HCl; the proton's relay: none; the surface: Si(100)-(2×1), with one Cl on each dimer atom; the site: 1; the atom's end groups: Cl; the atom's bonds to the solid: 3; the reacting element: Ge; the kind of bond: one to the solid)", "what_changes": "the bond", "here": "to *SiCl (a dimer bond)"}, {"series": "A molecule breaks one of a surface atom's bonds (the etchant: HCl; the proton's relay: none; the surface: Si(100)-(2×1), with one Cl on each dimer atom; the site: 1; the bond: to *SiCl (a dimer bond); the atom's end groups: Cl; the atom's bonds to the solid: 3)", "what_changes": "the reacting element", "here": "Ge"}, {"series": "A molecule breaks one of a surface atom's bonds (the etchant: HCl; the proton's relay: none; the surface: Si(100)-(2×1), with one Cl on each dimer atom; the site: 1; the atom's end groups at first: Cl; the reacting element: Ge; the kind of bond: one to the solid; the earlier steps' gas: Cl₂)", "what_changes": "the number of earlier steps on that atom, and where an atom has unlike bonds the one that breaks", "here": "0, (*Si)₂(*SiCl)GeCl, bond to *SiCl (a dimer bond)"}, {"series": "A molecule breaks one of a surface atom's bonds (the etchant: HX; the proton's relay: none; the surface: Si(100)-(2×1), with one X on each dimer atom; the site: 1; the bond: to *SiX (a dimer bond); the atom's end groups: X; the atom's bonds to the solid: 3; the reacting element: Ge)", "what_changes": "the halogen X", "here": "Cl"}], "method": {"slab": "The slab was cut from the bulk crystal, with 7 atomic layers and an H-capped back. The lowest 2 layers and their H are held. For this record DFT relaxed all but the 32 held atoms of the slab's 80 (GeSi₅₅H₁₆Cl₈), in a periodic cell of 10.87 by 10.87 Å at 90° (1.18 nm²) that is 27.5 Å high.", "dft": "Plane-wave PAW DFT in our DFT code, with a cutoff of 510 eV (around which the plane waves fade out), a 2×2 mesh of k-points shifted from Γ by 0.5 and 0.5 of a step, Gaussian smearing of 0.01 eV and a dipole correction. Each gas is one molecule in a box, at the same cutoff. Structures were converged on r²SCAN+rVV10's own forces, to 0.03 eV/Å unless a doubt says otherwise, by our optimiser, in which a learned potential only chooses the next point. Each energy is then a single point with a search for lower electronic states, magnetic ones included. The values in HSE06-D3(BJ), rev-vdW-DF2, RPBE and ωB97M-V are such single points on r²SCAN+rVV10's structures, and not those methods' own minima or saddles. RPBE has no dispersion term, so can put a state that dispersion binds, as it does a large adsorbed molecule, far too high. VASP 6.6.1 repeated r²SCAN+rVV10's single points, with its own PAW datasets and a cutoff of 600 eV.", "search": "Paths were searched with the potential PET-MAD (PET-MAD-S 1.6, learned from r²SCAN without spin), with D3(BJ) added. From 1 choice of reacting atoms it relaxed 95 poses with the bonds half made, tried to climb from 3 of them to saddles, and drove the bonds from 10 other starts, and found 3 paths, repeats included. 3 of the lowest paths were then tried in DFT. Each saddle has a negative curvature in DFT, and was followed down on both sides. A lower path, or another reaction altogether, may exist. Any barrier between the gas and the path's start wasn't searched for in DFT. Beside those counts, a second search from 22 new starts, with another learned potential, offered DFT two further paths. ", "zero_point_terms": "They are harmonic, from the vibrations of 10 atoms at and around the reacting bonds, with all the others held.", "warnings": "The optimiser's points go through the program's interface for dynamics, which can warn of a trajectory's energy whenever the search jumps to an unrelated structure. A real change of electronic state at a given structure shows against its single point, and is then listed as a doubt."}, "known_errors": ["Where 17 saddles from the same search were set against experiments, mostly for small molecules on silicon and metals, r²SCAN+rVV10's energy from the gas was off by 0.38 eV on average (70% of their mean size), and too low in 16. Against seven measured activation energies of eliminations from silanes, halodisilanes and germanes in the gas, r²SCAN+rVV10 with zero-point terms was off by 0.18 eV on average (8%), and missed our mark on the changes between like reactions (0.28 eV off, or about 100% of their mean size). On those molecules ωB97M-V (7%) and CCSD(T) (5%) met our marks. The highest step of one atom's removal didn't predict the measured activation energies of eight whole etches of Si and SiO₂, and missed our mark. Three of those, all by halogens or their atoms, had a stage for which no path to a stable product was found, and the other five were off by 0.8 eV on average (about 80%).", "In a random 44 steps with a whole barrier, a harder search from another seed moved that by a mean 0.04 eV (3%), and lowered no highest saddle by over 0.05 eV, but in two it found only a barrier 0.3 or 0.5 eV (5 or 48%) higher. Of eight with a partial or stray path, it lowered one by 1.05 eV (75% of those barriers' mean). Of 11 with no barrier, it gave a saddle in one. ", "Energies are electronic ones, extrapolated to no smearing, with no zero-point, thermal or entropy terms and no spin–orbit coupling. They hold for this slab and coverage, and the slab's size wasn't varied for this case."], "reacting_bonds": {"mechanism_searched": "The reacting Ge atom gains Cl, and the Si atom from which it parts gains H.", "site_and_mechanism": "directly", "bonds_to_form": ["Ge49–Cl81", "Si52–H82"], "bonds_to_break": ["Cl81–H82", "Ge49–Si52"]}, "outcome": "Two saddles were found on the path. On the way other bonds change, and later change back (in intermediate 1, Ge49–H82 and Si52–Cl81 formed). Its highest saddle adds the acid across the bond the other way round, and the H and the halogen then change places. ", "values": [{"quantity": "barrier", "definition": "The energy of saddle 1 less that of the path's start. It's the path's largest rise from a minimum to a later saddle.", "eV": {"r²SCAN+rVV10": 1.73, "HSE06-D3(BJ)": 1.88, "rev-vdW-DF2": 1.63, "RPBE": 2.31, "ωB97M-V": 1.97, "r²SCAN+rVV10 in VASP": 1.74}, "agreement": "The slab's 4 methods with dispersion span 0.34 eV, or 20% of r²SCAN+rVV10's value.", "zero_point_term_to_add_eV": {"r²SCAN+rVV10": -0.06}}, {"quantity": "saddle's energy from the gas", "definition": "The energy of saddle 1 less that of the reactants apart. It's negative where the saddle lies below the gas's level.", "eV": {"r²SCAN+rVV10": 1.55, "HSE06-D3(BJ)": 1.69, "rev-vdW-DF2": 1.46, "RPBE": 2.34, "ωB97M-V": 1.79, "r²SCAN+rVV10 in VASP": 1.56}, "agreement": "The slab's 4 methods with dispersion agree on the sign, and span 0.33 eV, or 21% of r²SCAN+rVV10's value. RPBE, without dispersion, has the same sign as r²SCAN+rVV10.", "zero_point_term_to_add_eV": {"r²SCAN+rVV10": -0.03}}, {"quantity": "reverse barrier, with further reactions", "definition": "The energy of saddle 1 less that of intermediate 1. It's the largest such rise on the way back from the path's end. It isn't that of the equation as written, since other bonds have changed too (in intermediate 1, Ge49–H82 formed).", "eV": {"r²SCAN+rVV10": 1.46, "HSE06-D3(BJ)": 1.59, "rev-vdW-DF2": 1.3, "RPBE": 1.32, "ωB97M-V": 1.76, "r²SCAN+rVV10 in VASP": 1.46}, "agreement": "The slab's 4 methods with dispersion span 0.46 eV, or 32% of r²SCAN+rVV10's value.", "zero_point_term_to_add_eV": {"r²SCAN+rVV10": -0.08}}, {"quantity": "adsorption energy", "definition": "The energy of the path's start less that of the reactants apart. It's negative where the gas binds, before it reacts. Only places near the reacting sites were searched.", "eV": {"r²SCAN+rVV10": -0.18, "HSE06-D3(BJ)": -0.2, "rev-vdW-DF2": -0.17, "RPBE": 0.03, "ωB97M-V": -0.17, "r²SCAN+rVV10 in VASP": -0.19}, "agreement": "The slab's 4 methods with dispersion agree on the sign, and span 0.03 eV, or 17% of r²SCAN+rVV10's value.", "zero_point_term_to_add_eV": {"r²SCAN+rVV10": 0.03}}, {"quantity": "reaction energy", "definition": "The energy of the path's end less that of the reactants apart. It's negative where the step releases energy. The product is the minimum in which this path ends, and may not be the lowest.", "eV": {"r²SCAN+rVV10": 0.27, "HSE06-D3(BJ)": 0.28, "rev-vdW-DF2": 0.32, "RPBE": 1.19, "ωB97M-V": 0.22, "r²SCAN+rVV10 in VASP": 0.28}, "agreement": "The slab's 4 methods with dispersion agree on the sign, and span 0.10 eV, or 37% of r²SCAN+rVV10's value. RPBE, without dispersion, has the same sign as r²SCAN+rVV10.", "zero_point_term_to_add_eV": {"r²SCAN+rVV10": 0.07}}, {"quantity": "reaction energy to the lowest product found", "definition": "The same equation's energy, to the lowest product found, which was built from another form of it by exchanging the places of unlike groups on one or two atoms, and relaxed by DFT. No path to that product is given. This case's series take this value. Its route or site: directly. In it Ge49 is bonded to Cl81, Cl73, Si48 and Si41; Si52 is bonded to H82, Cl76, Si44 and Si43; Cl81 is bonded to Ge49; H82 is bonded to Si52.", "eV": {"r²SCAN+rVV10": 0.03, "HSE06-D3(BJ)": 0.04, "rev-vdW-DF2": 0.1, "RPBE": 1.05, "ωB97M-V": -0.1, "r²SCAN+rVV10 in VASP": 0.04}, "agreement": "The slab's 4 methods with dispersion disagree on the sign, and span 0.20 eV."}], "rate_constants": {"about": "log₁₀ of rates in s⁻¹ over one saddle at one site, by harmonic transition-state theory. Each takes its method's energies, and r²SCAN+rVV10's quantum vibrations of the atoms that the zero-point terms cover, with those under 50 cm⁻¹ raised to that. The spread is that of the methods with dispersion. It isn't the whole error, since tunnelling, other paths, anharmonic motion and the other atoms' entropy are left out. None is given where a barrier is too low for the theory, or from a molecule that the method binds by under 3kT. They haven't been checked against measurements, and aren't rates of growth or etching.", "tables": [{"of": "From the gas over saddle 1. It's for a free site and an ideal gas at 1 Torr, and holds while adsorbed molecules mostly desorb again. None is given where they would mostly fill the site.", "rates": [{"celsius": 25, "log10_per_second": {"r²SCAN+rVV10": -23.2, "HSE06-D3(BJ)": -25.6, "rev-vdW-DF2": -21.7, "RPBE": -36.6, "ωB97M-V": -27.4}, "spread_in_decades": 5.7}, {"celsius": 250, "log10_per_second": {"r²SCAN+rVV10": -12.2, "HSE06-D3(BJ)": -13.5, "rev-vdW-DF2": -11.3, "RPBE": -19.8, "ωB97M-V": -14.5}, "spread_in_decades": 3.2}, {"celsius": 600, "log10_per_second": {"r²SCAN+rVV10": -6.1, "HSE06-D3(BJ)": -7.0, "rev-vdW-DF2": -5.6, "RPBE": -10.7, "ωB97M-V": -7.6}, "spread_in_decades": 2.0}]}, {"of": "From the path's start over saddle 1. The molecule can desorb instead, so this doesn't rank gases by how readily they react.", "rates": [{"celsius": 25, "log10_per_second": {"r²SCAN+rVV10": -16.8, "HSE06-D3(BJ)": -19.4, "rev-vdW-DF2": -15.1, "RPBE": null, "ωB97M-V": -20.8}, "spread_in_decades": 5.7}, {"celsius": 250, "log10_per_second": {"r²SCAN+rVV10": -4.7, "HSE06-D3(BJ)": -6.2, "rev-vdW-DF2": -3.8, "RPBE": null, "ωB97M-V": -7.0}, "spread_in_decades": 3.2}]}]}, "states": {"about": "All of these are r²SCAN+rVV10's, unless a key names another method. An atom's number is its place in the cell, and a bonded neighbour is any atom within about 1.3 times the sum of the covalent radii, which at a saddle can be a mere contact. Energies count from the surface before the step, with any arriving gas far away. An imaginary wavenumber is from DFT's curvature along a direction that the optimiser's model gave, so its size is a lower limit. Stiff vibrations are the harmonic ones above 1300 cm⁻¹, of the atoms around the reacting bonds alone. Bader's charges are left out where their basins were doubtful, and on a slab with covalent bonds between like atoms, where their signs can mislead. Löwdin's are on another scale, and are too positive by the electrons that their orbitals miss, as their mean shows. A slab's gap and edges are those of the whole thin slab at its k-points, surface states and underside included, so they aren't the material's own. Those points omit Γ, so they can overstate even the slab's gap, and serve only to compare states. Where a molecule has no bound empty level, its LUMO is a state of its box. The dipole is the whole cell's, and is positive where its positive end is on top.", "in_order": [{"state": "the surface before the step", "is": "a minimum", "lengths_Å": {"Ge49–Si52": 2.46}, "bonded_neighbours_Å": {"Ge49": "Cl73 2.16, Si48 2.40, Si41 2.40, Si52 2.46", "Si52": "Cl76 2.05, Si43 2.35, Si44 2.35, Ge49 2.46"}, "loewdin_charges_e": {"Ge49": 0.25, "Si52": 0.4, "mean of all atoms": 0.04}, "gap_eV": {"r²SCAN+rVV10": 1.51, "HSE06-D3(BJ)": 1.95}, "band_edges_from_the_vacuum_eV": {"r²SCAN+rVV10": {"highest_filled": -6.27, "lowest_empty": -4.77}, "HSE06-D3(BJ)": {"highest_filled": -6.61, "lowest_empty": -4.65}}, "dipole_e_Å": -0.71}, {"state": "the arriving gas", "is": "a molecule of HCl", "lengths_Å": {"Cl81–H82": 1.28}, "stiff_vibrations_per_cm": [2972], "bonded_neighbours_Å": {"Cl81": "H82 1.28", "H82": "Cl81 1.28"}, "loewdin_charges_e": {"Cl81": -0.19, "H82": 0.28, "mean of all atoms": 0.05}, "homo_lumo_gap_eV": {"r²SCAN+rVV10": 7.77, "HSE06-D3(BJ)": 8.29}}, {"state": "the path's start", "is": "a minimum", "energy_eV": -0.18, "lengths_Å": {"Ge49–Cl81": 5.14, "Si52–H82": 4.24, "Cl81–H82": 1.29, "Ge49–Si52": 2.46}, "stiff_vibrations_per_cm": [2848], "bonded_neighbours_Å": {"Ge49": "Cl73 2.18, Si41 2.39, Si48 2.39, Si52 2.46", "Si52": "Cl76 2.05, Si44 2.35, Si43 2.35, Ge49 2.46", "Cl81": "H82 1.29", "H82": "Cl81 1.29"}, "loewdin_charges_e": {"Ge49": 0.24, "Si52": 0.4, "Cl81": -0.21, "H82": 0.25, "mean of all atoms": 0.04}, "gap_eV": {"r²SCAN+rVV10": 1.51, "HSE06-D3(BJ)": 1.95}, "dipole_e_Å": -0.92}, {"state": "saddle 1", "is": "a saddle", "energy_eV": 1.55, "lengths_Å": {"Ge49–Cl81": 3.22, "Si52–H82": 1.72, "Cl81–H82": 1.84, "Ge49–Si52": 3.0}, "angles_deg": {"H82–Cl81–Ge49": 29, "Si52–Ge49–Cl81": 59, "Cl81–H82–Si52": 120, "Ge49–Si52–H82": 34}, "imaginary_wavenumber_per_cm": 689, "stiff_vibrations_per_cm": [1316], "bonded_neighbours_Å": {"Ge49": "H82 1.83, Cl73 2.14, Si48 2.37, Si41 2.40", "Si52": "H82 1.72, Cl76 2.04, Si43 2.34, Si44 2.35", "Cl81": "none", "H82": "Si52 1.72, Ge49 1.83"}, "loewdin_charges_e": {"Ge49": 0.41, "Si52": 0.53, "Cl81": -0.41, "H82": 0.04, "mean of all atoms": 0.04}, "gap_eV": {"r²SCAN+rVV10": 1.45, "HSE06-D3(BJ)": 1.92}, "dipole_e_Å": -0.84}, {"state": "intermediate 1", "is": "a minimum", "energy_eV": 0.09, "lengths_Å": {"Ge49–Cl81": 3.52, "Si52–H82": 1.93, "Cl81–H82": 2.52, "Ge49–Si52": 3.49}, "stiff_vibrations_per_cm": [1876], "bonded_neighbours_Å": {"Ge49": "H82 1.57, Cl73 2.14, Si48 2.36, Si41 2.36", "Si52": "Cl81 2.06, Cl76 2.09, Si44 2.37, Si43 2.37", "Cl81": "Si52 2.06", "H82": "Ge49 1.57"}, "loewdin_charges_e": {"Ge49": 0.4, "Si52": 0.64, "Cl81": -0.2, "H82": -0.11, "mean of all atoms": 0.04}, "gap_eV": {"r²SCAN+rVV10": 1.52, "HSE06-D3(BJ)": 1.97}, "dipole_e_Å": -0.71, "other_bonds_since_the_reactants": "Ge49–H82 and Si52–Cl81 formed"}, {"state": "saddle 2", "is": "a saddle", "energy_eV": 0.83, "lengths_Å": {"Ge49–Cl81": 2.3, "Si52–H82": 1.57, "Cl81–H82": 2.5, "Ge49–Si52": 3.19}, "angles_deg": {"H82–Cl81–Ge49": 47, "Si52–Ge49–Cl81": 49, "Cl81–H82–Si52": 69, "Ge49–Si52–H82": 28}, "imaginary_wavenumber_per_cm": 64, "stiff_vibrations_per_cm": [1675], "bonded_neighbours_Å": {"Ge49": "H82 1.94, Cl73 2.18, Cl81 2.30, Si41 2.38, Si48 2.38", "Si52": "H82 1.57, Cl76 2.09, Cl81 2.43, Si44 2.33, Si43 2.33", "Cl81": "Ge49 2.30, Si52 2.43", "H82": "Si52 1.57, Ge49 1.94"}, "loewdin_charges_e": {"Ge49": 0.49, "Si52": 0.58, "Cl81": -0.13, "H82": -0.17, "mean of all atoms": 0.04}, "gap_eV": {"r²SCAN+rVV10": 1.51, "HSE06-D3(BJ)": 1.97}, "dipole_e_Å": -0.67}, {"state": "the path's end", "is": "a minimum", "energy_eV": 0.27, "lengths_Å": {"Ge49–Cl81": 2.17, "Si52–H82": 1.49, "Cl81–H82": 2.56, "Ge49–Si52": 3.53}, "stiff_vibrations_per_cm": [2156], "bonded_neighbours_Å": {"Ge49": "Cl81 2.17, Cl73 2.18, Si48 2.41, Si41 2.41", "Si52": "H82 1.49, Cl76 2.03, Si43 2.33, Si44 2.33", "Cl81": "Ge49 2.17", "H82": "Si52 1.49"}, "loewdin_charges_e": {"Ge49": 0.51, "Si52": 0.53, "Cl81": -0.23, "H82": -0.13, "mean of all atoms": 0.04}, "gap_eV": {"r²SCAN+rVV10": 1.51, "HSE06-D3(BJ)": 1.96}, "dipole_e_Å": -0.73}]}, "structures": {"about": "Positions in Å of the reacting groups and the atoms that hold them, with the vacuum along +z. The minima and saddles are r²SCAN+rVV10's. The slab is periodic in its plane, so two bonded atoms may be printed a cell apart.", "the path's start": "Si41 4.16 6.77 13.71; Si43 4.01 1.42 13.73; Si44 6.74 4.15 13.73; Si48 1.39 3.99 13.72; Ge49 3.24 4.92 14.92; Si52 4.97 3.18 14.95; Cl73 2.69 5.44 16.97; Cl76 5.46 2.70 16.89; Cl81 5.36 5.42 19.58; H82 4.57 5.36 18.57", "saddle 1": "Si41 4.21 6.80 13.77; Si43 3.96 1.40 13.68; Si44 6.78 4.17 13.79; Si48 1.33 3.92 13.65; Ge49 2.97 5.09 14.91; Si52 5.11 2.99 14.96; Cl73 2.07 5.66 16.77; Cl76 5.70 1.99 16.64; Cl81 5.48 5.33 16.92; H82 4.45 4.38 15.73", "saddle 2": "Si41 4.21 6.81 13.67; Si43 3.99 1.36 13.69; Si44 6.79 4.16 13.69; Si48 1.34 3.94 13.67; Ge49 2.86 5.29 14.91; Si52 5.11 3.04 14.87; Cl73 1.65 6.51 16.25; Cl76 6.11 2.04 16.41; Cl81 3.93 4.22 16.63; H82 4.12 4.03 14.15", "the path's end": "Si41 4.17 6.77 13.75; Si43 4.02 1.32 13.68; Si44 6.84 4.14 13.69; Si48 1.39 3.97 13.74; Ge49 2.76 5.39 15.13; Si52 5.25 2.90 14.86; Cl73 1.28 6.80 15.89; Cl76 5.69 2.45 16.79; Cl81 3.38 4.82 17.13; H82 4.19 3.96 14.86"}, "run_times": ["r²SCAN+rVV10 relaxation in our DFT code, with the learned potential PET-MAD choosing the steps, 6 runs (80 to 82 atoms): 42 to 145 s each on 16 vCPUs (AMD EPYC, AMD EPYC 9755, Intel Xeon).", "r²SCAN+rVV10 single point in our DFT code, with a search for lower electronic states, 12 runs (80 to 82 atoms): 55 to 139 s each on 16 vCPUs (AMD EPYC, AMD EPYC 9755, Intel Xeon).", "search for the step's paths with the learned potential PET-MAD and D3(BJ) (82 atoms): 2,791 s on 16 vCPUs (AMD EPYC).", "starts for a second search with the learned potential PET-MAD and D3(BJ) (82 atoms): 388 s on 8 vCPUs (AMD EPYC).", "searches for saddles and their ends with a learned potential, and not DFT (82 atoms): 67 s on one shared H100.", "single points on a second search's paths with the learned potential PET-MAD and D3(BJ) (82 atoms): 38 s on 4 vCPUs (AMD EPYC).", "r²SCAN+rVV10 relaxation of a molecule in our DFT code, with the learned potential PET-MAD choosing the steps (2 atoms): 11 s on 8 vCPUs (AMD EPYC).", "r²SCAN+rVV10 single point of a molecule in our DFT code, with a search for lower electronic states (2 atoms): 14 s on 8 vCPUs (AMD EPYC).", "r²SCAN+rVV10 search for saddles and their ends in our DFT code, with the learned potential PET-MAD choosing the steps (82 atoms): 1,422 s on 16 vCPUs (AMD EPYC).", "rev-vdW-DF2 single point in our DFT code, with a search for lower electronic states, 3 runs (80 to 82 atoms): 56 to 99 s each on 16 vCPUs (AMD EPYC, AMD EPYC 9755, Intel Xeon).", "RPBE single point in our DFT code, with a search for lower electronic states, 3 runs (80 to 82 atoms): 60 to 69 s each on 16 vCPUs (AMD EPYC, AMD EPYC 9755, Intel Xeon).", "HSE06-D3(BJ) single point in our DFT code, with a search for lower electronic states, 2 runs (82 atoms): 15 to 20 s each on one H100.", "ωB97M-V single point in our DFT code, with a search for lower electronic states, 2 runs (82 atoms): 35 to 38 s each on one H100.", "rev-vdW-DF2 single point of a molecule in our DFT code, with a search for lower electronic states (2 atoms): 8 s on 8 vCPUs (AMD EPYC).", "RPBE single point of a molecule in our DFT code, with a search for lower electronic states (2 atoms): 5 s on 8 vCPUs (AMD EPYC).", "HSE06-D3(BJ) single point of a molecule in our DFT code, with a search for lower electronic states (2 atoms): 11 s on 8 vCPUs (AMD EPYC).", "ωB97M-V single point of a molecule in our DFT code, with a search for lower electronic states (2 atoms): 29 s on 8 vCPUs (AMD EPYC).", "HSE06-D3(BJ) single point in our DFT code, with a search for lower electronic states (80 atoms): 14 s on one H200.", "ωB97M-V single point in our DFT code, with a search for lower electronic states (80 atoms): 38 s on one H200.", "rev-vdW-DF2 single points on 3 structures in our DFT code, with a search for lower electronic states (82 atoms): 176 s on 16 vCPUs (AMD EPYC).", "RPBE single points on 3 structures in our DFT code, with a search for lower electronic states (82 atoms): 129 s on 16 vCPUs (AMD EPYC).", "HSE06-D3(BJ) single points on 3 structures in our DFT code, with a search for lower electronic states (82 atoms): 39 s on one H200.", "ωB97M-V single points on 3 structures in our DFT code, with a search for lower electronic states (82 atoms): 110 s on one H200.", "r²SCAN+rVV10 force constants by finite differences in our DFT code, 7 runs (80 to 82 atoms): 371 to 693 s each on 16 vCPUs (AMD EPYC).", "r²SCAN+rVV10 force constants by finite differences in our DFT code (2 atoms): 21 s on 8 vCPUs (AMD EPYC).", "r²SCAN+rVV10 search for a saddle and its ends in our DFT code, with the learned potential PET-MAD choosing the steps, 2 runs (82 atoms): 289 to 510 s each on 16 vCPUs (AMD EPYC, Intel Xeon).", "rev-vdW-DF2 single points on 4 structures in our DFT code, with a search for lower electronic states (82 atoms): 357 s on 16 vCPUs (Intel Xeon).", "RPBE single points on 4 structures in our DFT code, with a search for lower electronic states (82 atoms): 106 s on 16 vCPUs (AMD EPYC).", "HSE06-D3(BJ) single points on 4 structures in our DFT code, with a search for lower electronic states (82 atoms): 88 s on one H100.", "ωB97M-V single points on 4 structures in our DFT code, with a search for lower electronic states (82 atoms): 168 s on one H100."]}